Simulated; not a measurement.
{"formula": "SnVSe4", "space_group": "C2/m", "property": "orbital make-up of the electronic states", "method": {"name": "r²SCAN+rVV10, with Löwdin's projections of the states", "program": "our DFT code", "known_error": "In our tests on 61 crystals, our DFT code and VASP agreed within 0.05 eV on a centre and 1 point on a share nine times in ten, but another choice of orbitals often changes a share by 10 to 60% of itself, and typically moves a centre by 0.1 eV, or by 0.3 for an early metal's d and 0.7 for a metal's p."}, "notes": ["Our DFT code projects the states on free atoms' orbitals, made orthogonal by Löwdin's method, and our own script averages over energy, so counts and shares are approximate.", "A shell's centre is the mean energy of the middle 80% of its filled states, over all its element's atoms, and its marks are the means around their 10% and 90% points. Its count includes its share of the bonds, so a formally empty shell has one too.", "Energies are from the Fermi level, and states are counted down to −17 eV. A shell may have gaps between its marks, so its centre is a mean and needn't be a level. Weight in a distant band can pull a mark far out, and the centre too.", "Densities of states are of both spins, and are converged to about 5%, except beside narrow peaks and in dips. Those at the Fermi level are averaged over about 0.1 eV, so beside a steep edge they take in its tail.", "The rest of the states lies in shells that aren't named, such as most elements' outer s, or in no orbital, as between the atoms. Most metals' empty p shells aren't projected on, so their neighbours' counts and shares take in part of that weight.", "These states are calculated without spin–orbit coupling, which would split Se 4p and Sn 5p.", "The remaining notes are on the crystal's structure and ground state.", "Without a U, r²SCAN+rVV10 can turn an insulating sulfide or selenide with moments into a metal, as r²SCAN did GaV₄S₈ in our tests, though most such metals had no gap in HSE06 either.", "r²SCAN+rVV10 can give a metal moments that are too large, or that the real one lacks, and can choose the wrong order."], "values": {"filled_shells": {"Sn 5s": {"electrons_per_atom": 1.3, "centre_eV": -7.68, "lower_mark_eV": -13.7, "upper_mark_eV": -3.5}, "Sn 5p": {"electrons_per_atom": 2.1, "centre_eV": null, "lower_mark_eV": null, "upper_mark_eV": -1.8}, "V 3d": {"electrons_per_atom": 3.6, "centre_eV": -1.87, "lower_mark_eV": -4.7, "upper_mark_eV": -0.3}, "Se 4p": {"electrons_per_atom": 4.4, "centre_eV": -2.56, "lower_mark_eV": -5.1, "upper_mark_eV": -0.7}}, "states_at_the_fermi_level_per_eV_per_atom": 0.57, "mean_states_per_eV_per_atom_in_ranges_from_the_fermi_level": {"−1.5 to 0 eV": 0.75, "−0.3 to 0 eV": 0.56, "0 to 0.3 eV": 0.55, "0 to 1.5 eV": 0.32}, "shares_at_the_fermi_level_percent": {"Se 4p": 49, "V 3d": 45, "Sn 5p": 2, "Sn 5s": 2, "the rest": 2}, "states_at_the_fermi_level_per_eV_per_atom_of_its_element": {"Sn 5s": 0.063, "Sn 5p": 0.07, "V 3d": 1.55, "Se 4p": 0.42}}, "structure": {"cell": {"a": 13.372, "b": 3.604, "c": 6.596, "beta": 118.59}, "sites": [["Sn", "2a", 0, 0, 0], ["V", "2d", 0, 0.5, 0.5], ["Se", "4i", 0.1256, 0, 0.7763], ["Se", "4i", 0.3692, 0, 0.6818]], "relaxed_in": "r²SCAN+rVV10", "starting_structure": "a calculated one from the Alexandria database"}, "ground_state": {"method": "r²SCAN+rVV10", "program": "our DFT code", "energy_above_hull_meV_per_atom": 77, "magnetic_order": "antiferromagnetic"}, "notes_on_the_results": {"notes": ["Part of Sn 5p lies far down, among the s bands, which pull its lower mark down to −13.2 eV, and can pull its centre too, which comes out at −5.78 eV, so neither is given as a value.", "Within 1.5 eV of the Fermi level the density of states, per eV and atom and averaged over about 0.1 eV, is highest (0.97) at −1.20 eV. Within 1.5 eV of the Fermi level it is lowest (0.15) at +1.05 eV."]}, "run_times": {"this_property": ["Our DFT code, r²SCAN+rVV10 single point with density of states (12 atoms, 10×10×10 k-mesh, 19×19×19 k-mesh for the density of states, spin-polarised): 9.2 min on 16 vCPUs (AMD EPYC)."]}}